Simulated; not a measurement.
{"material": "amorphous Si oxynitride with 40% N", "nominal_atomic_percent": {"N": 25.0, "O": 37.5, "Si": 37.5}, "how_its_cells_were_made": "The learned potential PET-MAD-S 1.6 cooled 6 melts of about 96 atoms (starting temperature 3600 to 4100 K) at 78 to 90 K/ps, with its pressure corrected to DFT's, to 45% of their starting temperature, and then to 300 K in a few ps. VASP, in r²SCAN+rVV10 without spin, then relaxed each glass's atoms and volume at 0 K. Springs kept the hot anions from pairing. So fast a quench leaves more disorder than a real glass has, and the composition may really crystallise or unmix.", "cell": "Number 6 of 6. One cell's values scatter about the glass's.", "atoms_in_the_cell": {"N": 24, "O": 36, "Si": 36}, "structure": {"method": "A learned potential's quench, last relaxed in r²SCAN+rVV10 by our DFT code.", "cubic_cell_side_angstrom": 10.606, "positions_angstrom": {"N": [[7.48, 3.67, 8.15], [7.18, 2.55, 5.58], [2.39, 9.78, 2.62], [7.83, 3.34, 0.73], [3.84, 10.08, 0.28], [10.49, 2.16, 1.56], [4.85, 3.83, 7.31], [9.44, 7.03, 7.42], [10.55, 6.03, 5.23], [5.91, 9.18, 2.07], [9.59, 8.08, 9.62], [2.05, 1.79, 3.42], [8.52, 5.48, 9.77], [6.8, 4.89, 5.26], [10.28, 4.77, 1.21], [10.14, 8.39, 4.84], [10.49, 10.58, 3.23], [5.63, 1.25, 1.43], [2.71, 1.64, 0.85], [7.98, 9.42, 3.28], [2.07, 5.04, 6.88], [8.73, 0.17, 5.57], [1.07, 6.95, 2.65], [2.47, 7.74, 4.47]], "O": [[9.94, 3.98, 6.96], [9.88, 3.3, 9.45], [2.77, 2.4, 6.29], [5.71, 4.37, 9.93], [6.18, 0.45, 4.24], [0.77, 5.39, 9.41], [7.73, 7.32, 5.49], [0.83, 3.59, 4.96], [3.46, 4.1, 4.73], [7.81, 1.3, 2.47], [3.74, 7.13, 6.76], [5.31, 7.82, 10.42], [6.27, 3.39, 2.99], [8.11, 7.88, 1.05], [6.95, 7.21, 8.5], [1.35, 7.78, 7.72], [3.32, 0.23, 7.44], [3.11, 3.91, 9.45], [7.1, 6.68, 3.09], [9.0, 10.4, 0.7], [0.64, 1.23, 6.94], [4.45, 9.35, 5.63], [6.06, 0.48, 6.79], [7.25, 9.48, 9.71], [10.21, 9.71, 7.63], [5.11, 9.12, 8.18], [3.65, 7.7, 1.73], [4.73, 1.94, 9.54], [1.94, 10.53, 5.26], [8.77, 3.71, 3.35], [2.32, 5.54, 0.8], [3.09, 6.45, 9.07], [5.13, 7.06, 4.64], [0.83, 10.38, 0.62], [1.78, 4.01, 2.58], [8.94, 1.5, 7.83]], "Si": [[2.48, 8.07, 2.76], [1.59, 2.4, 1.86], [9.1, 3.09, 8.02], [1.1, 5.46, 1.85], [2.48, 6.62, 7.58], [9.31, 7.16, 5.75], [10.21, 0.42, 1.57], [10.04, 4.79, 10.11], [10.44, 8.22, 8.14], [7.33, 3.61, 4.2], [4.64, 3.49, 9.04], [4.36, 1.17, 0.35], [0.77, 7.26, 4.36], [7.34, 4.21, 9.85], [6.63, 6.47, 4.65], [2.35, 5.28, 9.84], [2.16, 0.91, 6.53], [3.93, 7.86, 5.35], [9.29, 3.44, 1.79], [4.76, 10.14, 7.01], [2.38, 10.51, 1.04], [9.31, 9.79, 4.22], [6.69, 0.01, 2.74], [8.51, 6.88, 8.83], [1.55, 0.19, 3.72], [7.07, 0.85, 5.54], [6.54, 3.77, 6.66], [2.16, 3.3, 4.14], [7.28, 8.16, 2.41], [4.69, 8.74, 0.99], [6.77, 2.4, 1.77], [3.37, 3.92, 6.39], [6.13, 8.43, 9.18], [9.78, 0.47, 6.92], [8.57, 9.03, 10.59], [0.52, 4.68, 6.11]]}}, "density": {"method": "The volume that VASP's r²SCAN+rVV10 gave after the learned potential's quench.", "known_error": "It was 4% from the measured density (root mean square) in 45 oxide glasses and dense films.", "g_per_cm3": 2.68}, "thermal_conductivity": {"method": "Calculated by the harmonic theory of Allen and Feldman, in r²SCAN+rVV10 without spin, by our plane-wave PAW DFT code. That relaxed the cell's atoms again at its volume, to 0.003 eV/Å, and found its force constants by perturbation theory, at 500 eV and Γ. They were interpolated to 4×4×4 wavevectors, with the long-ranged forces of the Born charges. A mode's diffusivity sums its couplings to the others by the heat flux, and we gave that sum's delta function a Gaussian's standard deviation of 1.8 meV, which is four spacings of the lower half of the modes. The modes have Bose–Einstein statistics, and the structure is frozen at every temperature. Anharmonicity, the long free paths of sound waves, any electrons' heat and a film's interfaces are left out.", "known_error": "It usually reads low, and it failed its check on films. For about 55 bulk oxide glasses at room temperature, it gave a median 0.8 of the measured value, and 0.65 to 1.1 for eight in ten. About a quarter of those were measured as diffusivities, which we multiplied by our own heat capacities. For 19 oxide and nitride films the median was 0.8 too, but that range was 0.5 to 1.6, and it predicted the changes between one laboratory's films no better than assuming none. In–Zn and In–Ga–Zn oxides read 0.45 to 0.75, and no oxide of Hf or Zr could be checked. Other temperatures are nearly unchecked, and the cold values can be much lower still, as Si₃N₄'s was at 100 K.", "at_300_k_w_per_m_k": 1.13, "along_x_y_and_z_at_300_k_w_per_m_k": [1.26, 1.03, 1.09], "by_temperature_w_per_m_k": {"100 K": 0.456, "150 K": 0.7, "200 K": 0.883, "250 K": 1.02, "300 K": 1.13, "400 K": 1.27, "500 K": 1.36, "600 K": 1.42}}, "dielectric_response": {"method": "Perturbation theory in r²SCAN+rVV10 by our DFT code, on a shifted 2×2×2 mesh, with the ions' part from the harmonic modes at Γ. One soft mode can dominate that part in a cell.", "known_error": "These weren't themselves checked against measurements. In 356 oxide cells both constants were a median 2% above those of a method in VASP, whose static constant erred by about 25% against measured oxides. That one was 1.6 to 1.8 times too high for five of nine films with much La or Zr, and only 0.4 to 0.6 of the four highest measured constants, those of Nb₂O₅, SrTa₂O₆, LaLuO₃ and a bismuth borate.", "electronic_dielectric_constant": 2.91, "static_dielectric_constant": 5.87, "mean_born_charges_e": {"N": -2.16, "O": -1.77, "Si": 3.21}}, "run_times": ["r²SCAN+rVV10 relaxation, perturbation theory with a field and Allen–Feldman sums in our DFT code (96 atoms): 370 s on 16 vCPUs (AMD EPYC)."]}